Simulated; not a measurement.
{"formula": "CaMnGe", "space_group": "P4/nmm", "property": "altermagnetism and spin splitting", "method": {"name": "r²SCAN", "program": "dft", "known_error": "Its classing of a given order agreed with a second analysis for all 137 antiferromagnets in our tests, so it is as sure as the calculated order and structure."}, "notes": ["In the calculated order, spins are opposed in all of the Mn–Mn pairs at 3.00 Å and in none at 4.24 Å. The real crystal's pattern can be another.", "The remaining notes are on the crystal's structure and ground state.", "r²SCAN can choose the wrong magnetic order, or give one to a crystal that really has none."], "caution": "The crystal's structure or ground state is in some doubt; see the notes after the results.", "structure": {"origin_choice": 2, "cell": {"a": 4.24, "c": 7.129}, "sites": [["Ca", "2c", 0.25, 0.25, 0.3333], ["Mn", "2a", 0.75, 0.25, 0], ["Ge", "2c", 0.25, 0.25, 0.782]], "relaxed_in": "r²SCAN", "starting_structure": "a measured one from the Crystallography Open Database"}, "values": {"is_altermagnet": false, "largest_spin_moment_within_a_sphere_μB": 3.91}, "measured": ["Measured: ordered moment 3.34 μB (powder, for Mn, neutron diffraction)."], "ground_state": {"method": "r²SCAN", "program": "dft", "energy_above_hull_meV_per_atom": 0, "magnetic_order": "antiferromagnetic"}, "notes_on_the_results": {"notes": ["It isn't an altermagnet, since a translation takes one spin's atoms to the other's, which makes the two spins' bands the same at every k-point. None of the orders that were searched is one.", "The remaining notes are on the crystal's structure and ground state.", "Calculated moments can open a gap as narrow as this crystal's in one that is really a metal, as r²SCAN's do in TaSe₂, though a real gap may also be wider."]}}